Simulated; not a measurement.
{"formula": "WFeB", "space_group": "Pnma", "property": "magnetic moments under pressure", "method": {"name": "r²SCAN, from cells of slightly less and more volume with the shape and atoms relaxed, at 0 K", "program": "dft", "known_error": "In our tests of r²SCAN on three strongly magnetic metals, the net moment's fall with pressure was within 12% of the measured one in two of them, but three times too small in YFe₂, and in 29 crystals whose d ln m/d ln V was 1 or more, another meta-GGA found no magnetic order in half, and typically differed by a factor of two in the rest."}, "notes": ["The values leave out spin–orbit coupling.", "The remaining notes are on the crystal's structure and ground state.", "r²SCAN puts the magnetic metals Cr, Fe and Co too low in energy beside many of their compounds, so one that has been made can seem unstable, most of all where that element is among its competing phases.", "r²SCAN can give a metal moments that are too large, or that the real one lacks, and can choose the wrong order."], "values": {"log_moment_slope_with_log_volume": 2.58, "hydrostatic_bulk_modulus_GPa": 284}, "structure": {"cell": {"a": 5.798, "b": 3.145, "c": 6.884}, "sites": [["W", "4c", 0.0321, 0.25, 0.1695], ["Fe", "4c", 0.1398, 0.25, 0.5589], ["B", "4c", 0.2624, 0.25, 0.865]], "relaxed_in": "r²SCAN", "starting_structure": "a calculated one from the Materials Project"}, "ground_state": {"method": "r²SCAN", "program": "dft", "energy_above_hull_meV_per_atom": 14, "magnetic_order": "antiferromagnetic"}, "notes_on_the_results": {"notes": ["With 2% less and more volume (steps of 0.02 in ln V), and the shape and atoms relaxed, in the same magnetic order, the pressure changes by +5.96 and −5.40 GPa, which is a bulk modulus of 284 GPa. Each 1% of volume changes a by 0.28%, b by 0.31% and c by 0.41%.", "The integral of the spin density's size, which is 0.78 μB per atom, changes by −5.18% when squeezed and by +5.15% when stretched, so d ln m/d ln V is 2.58."]}, "run_times": {"this_property": ["r²SCAN relaxation in a fixed cell, 6 runs (12 atoms, 660 k-points, spin-polarised): from 21 s (2 steps) to 49 s (4 steps) on 16 vCPUs (AMD EPYC), summing to 3.8 min."]}}